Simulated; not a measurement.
{"formula": "Ni5RhIn3Sn3", "space_group": "Pmm2", "property": "electric field gradients and quadrupole couplings", "method": {"name": "r²SCAN", "program": "our DFT code", "known_error": "In our tests on 74 crystals, 83 quadrupole couplings of various elements lay typically 10% from the measured ones, and within 25% four times in five, though small ones can be far off."}, "notes": ["The gradients are for atoms at rest. Vzz is the tensor's principal value of largest size. A coupling is the size of eQVzz/h, for the isotope's tabulated quadrupole moment Q (Stone, IAEA, INDC(NDS)-0833, 2021). A site's number counts its element's sites in the structure's order.", "Spin–orbit coupling is left out, which can move the gradients at and beside In and Sn. In our tests it moved some heavy elements' by next to nothing, and Bi's in Bi₂Se₃ by over half."], "caution": "Some of these results are doubtful; see the notes after them.", "values": {"sites": {"Ni1": {"Vzz_1e21_V_per_m2": -3.27, "asymmetry": 0.35, "isotope": "61Ni", "quadrupole_coupling_size_MHz": 12.8, "highest_NQR_line_MHz": 6.54}, "Ni2": {"Vzz_1e21_V_per_m2": -3.87, "asymmetry": 0.09, "isotope": "61Ni", "quadrupole_coupling_size_MHz": 15.2, "highest_NQR_line_MHz": 7.59}, "Ni3": {"Vzz_1e21_V_per_m2": -3.83, "asymmetry": 0.24, "isotope": "61Ni", "quadrupole_coupling_size_MHz": 15.0, "highest_NQR_line_MHz": 7.58}, "Rh": {"Vzz_1e21_V_per_m2": -5.25, "asymmetry": 0.27}, "In1": {"Vzz_1e21_V_per_m2": -17.0, "asymmetry": 0.0, "Vzz_axis": "along a", "isotope": "115In", "quadrupole_coupling_size_MHz": 318, "highest_NQR_line_MHz": 53.0}, "In2": {"Vzz_1e21_V_per_m2": -17.0, "asymmetry": 0.04, "Vzz_axis": "along a", "isotope": "115In", "quadrupole_coupling_size_MHz": 318, "highest_NQR_line_MHz": 53.0}, "In3": {"Vzz_1e21_V_per_m2": -18.2, "asymmetry": 0.02, "Vzz_axis": "along a", "isotope": "115In", "quadrupole_coupling_size_MHz": 340, "highest_NQR_line_MHz": 56.6}, "Sn1": {"Vzz_1e21_V_per_m2": 42.9, "asymmetry": 0.36}, "Sn2": {"Vzz_1e21_V_per_m2": 40.8, "asymmetry": 0.04}, "Sn3": {"Vzz_1e21_V_per_m2": -17.6, "asymmetry": 0.05}}}, "structure": {"cell": {"a": 4.387, "b": 5.227, "c": 9.126}, "sites": [["Ni", "1a", 0, 0, 0], ["Ni", "2g", 0, 0.2473, 0.2437], ["Ni", "2g", 0, 0.2486, 0.7564], ["Rh", "1b", 0, 0.5, 0.5017], ["In", "1c", 0.5, 0, 0.1644], ["In", "1c", 0.5, 0, 0.8375], ["In", "1d", 0.5, 0.5, 0.3245], ["Sn", "1a", 0, 0, 0.4971], ["Sn", "1b", 0, 0.5, 0.002], ["Sn", "1d", 0.5, 0.5, 0.6729]], "relaxed_in": "r²SCAN", "starting_structure": "a calculated one, made by putting other elements into a structure from the Materials Project or the Crystallography Open Database and relaxing it with the learned potential PET-OMat"}, "ground_state": {"method": "r²SCAN", "program": "our DFT code", "energy_above_hull_meV_per_atom": 34, "magnetic_order": "none"}, "notes_on_the_results": {"notes": ["By Löwdin's projections, In1's p orbital along the axis of Vzz holds 0.94 electrons, and the two across it 0.70 each on average; In2's p orbital along the axis of Vzz holds 0.95 electrons, and the two across it 0.70 each on average; In3's p orbital along the axis of Vzz holds 0.91 electrons, and the two across it 0.67 each on average. These counts move charge from anions to cations, so they compare only between sites with like neighbours, and to about 0.03 electron. In our tests such counts followed large changes of a gradient, but not always those of about 10%.", "The gradient at Ni1, Ni2 and Ni3 is less sure than the known error says. In our repeats of gradients over 0.3 × 10²¹ V/m² that passed our other checks, our DFT code's and VASP's sizes differed by over a quarter at 17 of 48 sites of Ni and 12 of 44 of Ir, against 4% of all others.", "At Ni1, Ni2, Ni3, Rh, Sn1, Sn2 and Sn3, a coarser mesh of k-points may change the gradient by up to a quarter, or by 0.04 × 10²¹ V/m² where it is small."]}, "run_times": {"this_property": ["Our DFT code, r²SCAN single point with electric field gradients, 2 runs (12 atoms): 18 s (900 k-points) and 21 s (432 k-points) on 16 vCPUs (AMD EPYC).", "Our DFT code, r²SCAN single point (12 atoms, 432 k-points): 28 s on 16 vCPUs (AMD EPYC).", "Together these used 18 vCPU-minutes."]}}